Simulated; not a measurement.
{"film": "Mo", "face": "Mo(321)", "precursor": "MoCl5", "co_reactants": ["Al(CH3)3"], "about": "A calculated cycle of thermal atomic layer deposition (ALD), in growth on one face of the film itself, so it says nothing of nucleation on another material. Its values are calculated, and use a measurement only where they say so. The precursor and the process may never have been tried, and volatility wasn't calculated. * marks an adsorbed species, (g) a gas and (s) a solid. Formulas show which atoms are joined, and no multiple bonds.", "caveat": "In rev-vdW-DF2's tests of this slab with Cl, CO and an adatom, a finer k-mesh than the energies' moved an energy of adsorption by up to 0.02 eV (0.9%), a wider cell (where the site was the same) by 0.010 eV (0.5%), and more held layers by 0.007 eV (0.4%), where the percentages are of those energies' mean size.", "series": ["Thermal ALD on Mo(321) with Al(CH3)3, in which the metal's precursor changes", "Thermal ALD on Mo(321) from MoCl5, in which the co-reactant changes", "Thermal ALD from MoCl5 and Al(CH3)3, in which the film or its face changes"], "conditions": "MoCl5 at 10 Pa for 2 s, then Al(CH3)3 at 100 Pa for 10 s, each followed by 5 s in vacuum. Single Al(CH3)3 units are in equilibrium with larger molecules, which are taken to land as such units with no barrier.", "method": {"slab": "The slab was cut from the crystal at rev-vdW-DF2's lattice (a = 3.149 Å), and is 8.2 Å thick, with its lowest 45% of atoms held. It has narrow (110) terraces, between close-packed steps.", "dft": "Plane-wave PAW DFT in our DFT code. Each adsorbed fragment and each step was calculated alone on a slab about 11 to 14 Å wide. Learned potentials proposed poses and paths, and rev-vdW-DF2 gave the structures and the adsorbates' harmonic vibrations. r²SCAN+rVV10, optB88-vdW and RPBE are single points on those. optB88-vdW is close kin to rev-vdW-DF2, so their agreement shows little. RPBE has no dispersion, and can leave a molecule unbound on those structures, which acts as a false barrier to its landing, so its kinetics means little for bulky precursors.", "network": "The steps were listed by rule: the loss of each ligand, the scissions of small fragments, chosen transfers of H and of ligands, and the ways to volatile products. A step outside that list may be faster. A metal complex or silane that any of our cycles doses is taken only in the pose in which it lands, even where a step makes it on the face. Some have a form that is lower by 0.2 to about 2 eV, so such a step can be far too slow. No step here joins C* to C2*, which can matter. The co-reactant by itself runs on all this cycle's steps, which depend on the precursor's ligands, so its own deposit, and whether growth counts as self-limited, can differ greatly between cycles on one face.", "rates": "Harmonic transition-state theory, on the adsorbates' own modes less a saddle's lowest, with those under 50 cm⁻¹ raised to that, and ideal gases with their full entropy. There's no tunnelling, and equivalent paths count once. Diffusion and a molecule's landing in its adsorbed state are assumed to have no barrier. An atom joins or leaves a solid, with no barrier, as a bare adatom. On a flat face a lone one usually lies well above the solid, so the last ligand may leave more easily at a real step or island. A metal atom can also do so with one of the face's O, as at a kink, and in a further run with one halogen. Either can give etching, which may or may not be real. Where DFT's layers of a compound film's own elements, or of Al or Zn, gather into islands, atoms also pass straight between those and the solids, which can speed etching as well as growth, though a step's values are a lone adatom's. Other atoms first have to leave theirs.", "simulation": "Our own mean-field rate equations, with 15 sites a nm² and nothing fitted to measurements, ran from the clean face for up to 100 cycles. Residues can go on building up for thousands, so even a growth that isn't marked as still changing may later fall, or stop. By-products never return, one with a metal, Si or B but no C or H leaves no faster than its vapour pressure in that functional allows (where it isn't also a reactant, and the calculated solids and 100 Pa of O2 can make it up; RPBE's is often many powers of ten above the others', and can give false etching), and the face keeps its structure. In a cycle, residues stay on top and block the face, and a solid that their chemical potentials favour is only noted. The precursor was also run by itself, on the steps that all its cycles on this face share, and once more with its metal's carbides, nitrides, oxides and phosphides free to grow and one atomic layer of the film within reach. Any carbon of its own can also become graphite, with no barrier, in a third such run, and in no other. In those three its own O, and its N except on a nitride, are crowded as its other fragments are. No other solid has a surface of its own, so the model can miss the growth of an oxide that ends a real window. The cycles ended sooner only where they repeated exactly, or were very slow to integrate. Any others are marked as still changing if their deposit varied by over 5% plus 0.005 atoms a nm² in the last 30, unless they swing. A swing's mean can depend on the time steps. Bare foreign adatoms that are under 1e-20 a site name no solid, unless the face also holds islands of them, or bare carbon chains.", "crowding": "A fragment's binding weakens as in DFT's layers of it, or of one with the same two or more atoms other than H, and steeply beyond the densest, which a small cell can make too sharp for a large ligand. Any other, and NH3, is raised by the layer's spreading pressure times its van der Waals footprint, and if it's volatile by at most its binding. Any attraction in DFT's layers is left out, unless single atoms gather into islands. A gas with a calculated vapour pressure counts as volatile above 1e-4 Pa, a sharp switch that can itself start or stop the growth. Only this cycle's own layers lend their curves, so another cycle on this face may crowd the same fragment differently. A molecule that may lie on top of the layer takes almost no room, so one that evaporates slowly can pile up past a layer. A metal complex's saddle is raised as its reactants are, and any other by the mean of its two sides. There are no hydrogen bonds between unlike species, so NH3 and H2O are hindered too much. In 5678 of our rev-vdW-DF2 calculations of a fragment or a saddle in a layer of another, made after this rule was chosen, the mean rise was 0.52 eV, and 0.80 eV by this rule, whose mean error was 0.50 eV (77% of the rises' mean size). 40% of those layers were of O, CO, Cl or F, and 75% on pure metals. A full layer can jam, since a step's products need their whole size in it, which can give a false lack of growth. Growth can be very sensitive to those sizes: making one residue 7% smaller cut one cycle's a hundredfold, and giving fragments that differ only in H their own sizes, in place of one, moved some onsets by over 200 K, in several functionals alike. The model also assumes that H crowds only H, that bare metal atoms crowd only each other, that a co-reactant's own O, N, halogen, Si, B, Al or Zn species crowd only each other (but for O beside a halide or oxide precursor), and that all the rest crowd each other. In DFT's layers those groups do crowd each other. The assumption stands in for a real layer's defects and for reactions on top of it, so the groups' amounts can add up to more than a real face holds. One further run has a single group."}, "checks_against_measurements": ["This model missed our pass mark against published processes (70% of each outcome right, and temperatures within 50 K, better than guessing their median and 75% in order). So did an earlier version, whose cases guided its changes. It ran at its own doses, on flat faces, and is fitted to no case, but wasn't built blind to any. Growth counted, self-limited or not, at any temperature that the paper tried, unless one foreign solid stayed favoured. The figures are rev-vdW-DF2's. Its new cases are too few for a pass. Of 6 processes that grew the metal, it grew it in 3, but all of those are just old cases with one more dose. In 6 that grew an oxide or a nitride, it grew no metal, but nothing else either. For 7 precursors, its temperatures of decomposition were a mean 219 K from the published ones (42% of the absolute temperature; +162 K with its sign), or 120 K (23%; +40 K) if their carbon can become graphite, against 85 K for guessing their median. Many of the published ones are only upper bounds, and one is disputed. On the old cases, which are no test of the changes, it grew the metal in 19 of the 24 that did (RPBE in 4, and rev-vdW-DF2 in 2 if every adsorbate crowds every other), and wrongly in 3 of the 11 that didn't. It was off by 78 K (16%; +58 K) in 18 lowest reported temperatures of growth, against 47 K for guessing, and by 267 K (50%; +255 K) in 8 of decomposition, or 126 K (24%; +37 K) with graphite, against 86 K. Temperatures outside 50 to 650 °C count as those ends, and without graphite 9 of the 15 precursors didn't decompose below 650 °C. Most of the processes that grew the metal burn the ligands of Ru, Rh or Ir, and none confirms the model's growth from a chloride, or of a silicide or an aluminide.", "Against the tabulated enthalpies of 26 whole reactions of 12 precursors (halides, carbonyls and RuO₄), for each molecule of precursor, the mean absolute error was 1.57 eV (47% of the mean size) in rev-vdW-DF2, 1.59 (47%) in r²SCAN+rVV10, 1.94 (57%) in optB88-vdW and 1.76 (52%) in RPBE. Every one was too far uphill in every method, so the methods' spread doesn't show this error. VASP repeated three of them in all but RPBE, and was a further 0.05 to 0.36 eV uphill (2% to 13% of the error). In rev-vdW-DF2, 93 differences between them of over 0.3 eV (5.1 on average) were 15% off, and 95% had the right sign. So rev-vdW-DF2 missed our pass mark (0.5 eV and 15%). For 3 that burn two precursors' ligands, the mean absolute error was 5.53 eV (8.9% of the mean size) in rev-vdW-DF2, 4.46 (7.1%) in r²SCAN+rVV10, 5.67 (9.1%) in optB88-vdW and 4.88 (7.8%) in RPBE. So rev-vdW-DF2 missed our pass mark (the same).", "Against 15 barriers of small molecules on Ru, Rh, Ir and NiAl, derived from measurements (three are those of functionals that match molecular beams, one of them RPBE), the mean absolute error was 0.41 eV (46% of the mean size) in rev-vdW-DF2, 0.50 (55%) in r²SCAN+rVV10, 0.35 (39%) in optB88-vdW and 0.16 (18%) in RPBE. On average rev-vdW-DF2 put the 7 from the gas 0.56 eV (77%) too low, the 5 splittings on the surface 0.29 eV (31%) too low and the 3 recombinations 0.28 eV (22%) too high. In rev-vdW-DF2, 29 differences between them of over 0.2 eV (0.87 on average) were 58% off, and 86% had the right sign. So rev-vdW-DF2 missed our pass mark (0.2 eV and 25%, with differences under 50% off and 85% right in sign). RPBE met it. Trends between faces are barely tested. No measured case had a halogen, a precursor or a large ligand, or was on Mo or a silicide.", "Against 9 binding energies of H, O and small molecules on Ru, Rh and Ir, derived from measurements, the mean absolute error was 0.33 eV (29% of the mean size) in rev-vdW-DF2, 0.49 (43%) in r²SCAN+rVV10, 0.33 (29%) in optB88-vdW and 0.29 (25%) in RPBE. In rev-vdW-DF2, all of them were too strong. RPBE's error is mostly that of NH₃ and two alkanes, which it binds too weakly or not at all. In rev-vdW-DF2, 7 differences between them of over 0.2 eV (0.61 on average) were 25% off, and 100% had the right sign. So rev-vdW-DF2 missed our pass mark (0.2 eV and 25%, with differences under 50% off and 85% right in sign). Trends between faces are barely tested. No measured case had a halogen, a precursor or a large ligand, or was on Mo or a compound."], "this_network": {"fragments": 39, "steps": {"with a saddle": 44, "with no saddle on their lowest proposed path": 8, "with an estimated top": 4, "dropped, since a fragment of theirs falls apart by itself": 4}, "layers": 10}, "how_steps_are_given": "Each functional's list is the reaction energy and the barrier (electronic, in eV), and log10 of the rate constant per second at 200, 300 and 400 °C. All are for the bare face, and count from reactants that lie apart, so crowding changes them. A rate is the constant times each reactant's coverage, and a landing's is for one site at its dose's pressure. The bonds and the prefactor are rev-vdW-DF2's, and the prefactor goes with the electronic barrier at 300 °C. The lists of fastest steps rank only scissions, chosen transfers and desorption, and not additions or most other reverse steps, which may be faster.", "cycle": {"simulation": "rev-vdW-DF2's at 400 °C", "outcome": "no growth of Mo, with solid C favoured", "route": "A closed route for one unit of film, which doesn't run at any useful rate. It's pieced together from the commonest steps in any of that simulation's cycles, with a preference for taking up a co-reactant and for ordinary by-products.", "net": {"reaction": "MoCl5(g) + 5/3 Al(CH3)3(g) → Mo(s) + 5/3 AlCl3(g) + 5/4 C2H4(g) + 5/2 CH4(g)", "electronic energy, and free energy at 200, 300 and 400 °C with each gas at 1 bar, in eV": {"rev-vdW-DF2": [-4.74, -5.98, -6.23, -6.47], "r²SCAN+rVV10": [-4.79, -6.03, -6.28, -6.52], "optB88-vdW": [-4.59, -5.82, -6.08, -6.32], "RPBE": [-4.8, -6.04, -6.29, -6.53]}, "agreement": "The functionals agree on the sign at 300 °C, where they differ by up to 0.21 eV, or 3% of its mean size.", "by_other_methods": {"about": "Enthalpy at 298 K, partly from measurement. The gases and the solid's free atoms are in each method, in Gaussians, with rev-vdW-DF2's vibrations. The atoms condense by their elements' measured enthalpies of sublimation (CRC Handbook, 2000), and a compound forms from its elements in rev-vdW-DF2. It has no spin–orbit coupling, whose lowering of a heavy atom would put deposition further downhill. No rate or simulation uses it. Against the tabulated enthalpies of 12 reductions of gaseous halides and oxides by H₂, the mean absolute error was 0.46 eV (20% of the mean size) in ωB97M-V, 0.55 (23%) in ωB97M(2) and 0.35 (15%) in CCSD(T). So ωB97M-V missed our pass mark (0.5 eV and 15%). On the 26 reactions by which the slabs' methods were checked, the mean absolute error was 0.72 eV (21% of the mean size) in ωB97M-V, 0.85 (25%) in ωB97M(2) and 0.32 (9.4%) in CCSD(T). On the 3 that burn ligands, the mean absolute error was 1.68 eV (2.7% of the mean size) in ωB97M-V, 1.68 (2.7%) in ωB97M(2) and 0.32 (2.1%) in CCSD(T) (on the 1 that gave a value). No scored case had Rh or Ir.", "enthalpy_at_25_°C_eV": {"CCSD(T)": -6.53, "ωB97M-V": -6.42, "ωB97M(2)": -5.99}}}, "doses": [{"dose": "MoCl5", "sum": "MoCl5(g) + 5/3 Al* → Mo(s) + 5/3 AlCl3(g)", "steps": [{"step": "MoCl5(g) → MoCl5*", "rev-vdW-DF2": [-7.03, 0.0, 3.7, 3.6, 3.6], "r²SCAN+rVV10": [-7.63, 0.0, 3.7, 3.6, 3.6], "optB88-vdW": [-6.9, 0.0, 3.7, 3.6, 3.6], "RPBE": [-4.84, 0.0, 3.7, 3.6, 3.6]}, {"step": "MoCl5* → MoCl2* + 3 Cl*, with no saddle by assumption", "note": "Many starts of MoCl5* fell apart as they relaxed on the learned potential PET-MAD, so the simulation lets it split and rejoin with no saddle, beside any path that has one. DFT didn't test that.", "reaction_energy_eV": {"rev-vdW-DF2": -3.47, "r²SCAN+rVV10": -3.67, "optB88-vdW": -3.5, "RPBE": -3.93}}, {"step": "MoCl2* → MoCl* + Cl*", "rev-vdW-DF2": [-0.35, 0.17, 11.2, 11.5, 11.7], "r²SCAN+rVV10": [-0.43, 0.12, 11.7, 11.9, 12.1], "optB88-vdW": [-0.35, 0.17, 11.2, 11.5, 11.7], "RPBE": [-0.48, 0.14, 11.5, 11.7, 11.9], "bonds_at_the_saddle": "Mo–Cl 2.72 Å", "log10_prefactor": 13.0}, {"step": "MoCl* → Mo* + Cl*", "rev-vdW-DF2": [-0.07, 0.25, 10.2, 10.7, 11.0], "r²SCAN+rVV10": [-0.05, 0.3, 9.7, 10.2, 10.6], "optB88-vdW": [-0.1, 0.22, 10.5, 10.9, 11.2], "RPBE": [-0.13, 0.24, 10.3, 10.8, 11.1], "bonds_at_the_saddle": "Mo–Cl 2.88 Å", "log10_prefactor": 12.9}, {"step": "Al* + Cl* → AlCl*", "times": "5/3", "rev-vdW-DF2": [0.47, 0.54, 6.7, 7.7, 8.4], "r²SCAN+rVV10": [0.5, 0.6, 6.0, 7.2, 7.9], "optB88-vdW": [0.49, 0.55, 6.6, 7.6, 8.3], "RPBE": [0.51, 0.59, 6.2, 7.3, 8.1], "bonds_at_the_saddle": "Al–Cl 3.05 Å", "log10_prefactor": 12.4}, {"step": "AlCl* + Cl* → AlCl2*", "times": "5/3", "rev-vdW-DF2": [0.83, 0.95, 2.7, 4.5, 5.7], "r²SCAN+rVV10": [0.92, 1.02, 2.0, 3.9, 5.2], "optB88-vdW": [0.81, 0.94, 2.8, 4.6, 5.8], "RPBE": [0.88, 0.96, 2.6, 4.4, 5.6], "bonds_at_the_saddle": "Al–Cl 2.46 Å", "log10_prefactor": 12.8}, {"step": "AlCl2* + Cl* → AlCl3*", "times": "5/3", "rev-vdW-DF2": [0.72, 0.85, 3.3, 4.9, 6.0], "r²SCAN+rVV10": [0.76, 0.9, 2.8, 4.5, 5.7], "optB88-vdW": [0.69, 0.85, 3.4, 4.9, 6.0], "RPBE": [0.81, 0.96, 2.1, 3.9, 5.2], "bonds_at_the_saddle": "Al–Cl 2.52 Å", "log10_prefactor": 12.4}, {"step": "AlCl3* → AlCl3(g)", "times": "5/3", "rev-vdW-DF2": [3.52, 3.52, -20.0, -13.7, -9.2], "r²SCAN+rVV10": [3.89, 3.89, -23.9, -16.9, -11.9], "optB88-vdW": [3.44, 3.44, -19.1, -12.9, -8.6], "RPBE": [2.23, 2.23, -6.3, -2.3, 0.4], "log10_prefactor": 17.3}, {"step": "Mo* → Mo(s)", "reaction_energy_eV": {"rev-vdW-DF2": -0.52, "r²SCAN+rVV10": -0.58, "optB88-vdW": -0.5, "RPBE": -0.5}}]}, {"dose": "Al(CH3)3", "sum": "5/3 Al(CH3)3(g) → 5/3 Al* + 5/4 C2H4(g) + 5/2 CH4(g)", "steps": [{"step": "Al(CH3)3(g) → Al(CH3)3*", "times": "5/3", "rev-vdW-DF2": [-2.46, 0.0, 5.0, 4.9, 4.9], "r²SCAN+rVV10": [-2.84, 0.0, 5.0, 4.9, 4.9], "optB88-vdW": [-2.37, 0.0, 5.0, 4.9, 4.9], "RPBE": [-1.29, 0.0, 5.0, 4.9, 4.9]}, {"step": "Al(CH3)3* → Al(CH3)2* + CH3*", "times": "5/3", "note": "Its lowest proposed path had no saddle. Any further barrier is the height of a pose on that path over the lowest one.", "rev-vdW-DF2": [-0.74, 0.01, 12.8, 12.8, 12.9], "r²SCAN+rVV10": [-0.79, 0.0, 13.0, 13.1, 13.1], "optB88-vdW": [-0.7, 0.04, 12.4, 12.6, 12.6], "RPBE": [-0.83, 0.11, 11.7, 12.0, 12.1], "log10_prefactor": 12.9}, {"step": "Al(CH3)2* → Al(CH3)* + CH3*", "times": "5/3", "rev-vdW-DF2": [-0.67, 0.05, 12.5, 12.6, 12.7], "r²SCAN+rVV10": [-0.79, 0.06, 12.4, 12.5, 12.6], "optB88-vdW": [-0.62, 0.03, 12.7, 12.7, 12.8], "RPBE": [-0.58, 0.0, 13.0, 13.1, 13.1], "bonds_at_the_saddle": "Al–C 2.77 Å", "log10_prefactor": 13.1}, {"step": "CH3* → CH2* + H*", "times": "5/2", "rev-vdW-DF2": [-0.08, 0.7, 6.5, 7.5, 8.3], "r²SCAN+rVV10": [-0.16, 0.75, 6.0, 7.1, 8.0], "optB88-vdW": [-0.02, 0.82, 5.3, 6.5, 7.5], "RPBE": [0.04, 0.94, 4.0, 5.5, 6.5], "bonds_at_the_saddle": "C–H 1.53 Å", "log10_prefactor": 13.7}, {"step": "2 CH2* → C2H4*", "times": "5/4", "rev-vdW-DF2": [-0.11, 0.74, 4.4, 5.8, 6.7], "r²SCAN+rVV10": [0.01, 0.87, 3.0, 4.6, 5.8], "optB88-vdW": [-0.07, 0.73, 4.4, 5.8, 6.8], "RPBE": [0.12, 0.94, 2.2, 4.0, 5.2], "bonds_at_the_saddle": "C–C 2.66 Å", "log10_prefactor": 12.2}, {"step": "C2H4* → C2H4(g)", "times": "5/4", "rev-vdW-DF2": [1.82, 1.82, -2.4, 1.0, 3.4], "r²SCAN+rVV10": [2.09, 2.09, -5.3, -1.4, 1.4], "optB88-vdW": [1.61, 1.61, -0.3, 2.8, 4.9], "RPBE": [0.79, 0.79, 8.5, 10.0, 11.1], "log10_prefactor": 17.0}, {"step": "Al(CH3)* + H* → Al* + CH4*", "times": "5/2", "rev-vdW-DF2": [0.41, -5.7, -2.2, 0.2], "r²SCAN+rVV10": [0.54, 2.01, -7.4, -3.7, -1.1], "optB88-vdW": [0.4, 1.88, -6.1, -2.6, -0.1], "RPBE": [0.34, 1.74, -4.6, -1.4, 0.9], "bonds_at_the_saddle": "Al–C 2.18 Å, C–H 1.49 Å", "log10_prefactor": 13.9}, {"step": "Al* + CH3* → Al(CH3)*", "times": "5/6", "rev-vdW-DF2": [0.48, 0.59, 6.3, 7.4, 8.2], "r²SCAN+rVV10": [0.5, 0.64, 5.8, 7.0, 7.8], "optB88-vdW": [0.46, 0.62, 6.0, 7.2, 8.0], "RPBE": [0.43, 0.63, 5.9, 7.1, 7.9], "bonds_at_the_saddle": "Al–C 2.61 Å", "log10_prefactor": 12.6}, {"step": "CH4* → CH4(g)", "times": "5/2", "rev-vdW-DF2": [0.23, 0.23, 11.7, 12.0, 12.2], "r²SCAN+rVV10": [0.34, 0.34, 10.6, 11.1, 11.4], "optB88-vdW": [0.25, 0.25, 11.6, 11.9, 12.1], "RPBE": [-0.11, 0.0, 13.0, 13.1, 13.1], "log10_prefactor": 14.1}]}]}, "competing_reactions": {"fastest_steps_of_each_reactant_and_ligand": {"MoCl5*": [{"step": "MoCl5* → MoCl2* + 3 Cl*, with no saddle by assumption", "values": "as above"}, {"step": "MoCl5* → MoCl4* + Cl*", "note": "In DFT further bonds parted beyond its top.", "rev-vdW-DF2": [-1.16, 0.0, 12.3, 12.3, 12.3], "r²SCAN+rVV10": [-1.27, 0.0, 12.5, 12.5, 12.4], "optB88-vdW": [-1.25, 0.0, 12.3, 12.3, 12.3], "RPBE": [-1.3, 0.0, 12.4, 12.4, 12.4], "bonds_at_the_saddle": "Mo–Cl 2.58 Å", "log10_prefactor": 12.3}, {"step": "MoCl5* + Al* → MoCl4* + AlCl*", "rev-vdW-DF2": [-0.69, 0.84, 3.8, 5.4, 6.4], "r²SCAN+rVV10": [-0.77, 0.96, 2.5, 4.3, 5.6], "optB88-vdW": [-0.76, 0.77, 4.5, 5.9, 6.9], "RPBE": [-0.78, 0.64, 5.9, 7.1, 8.0], "bonds_at_the_saddle": "Mo–Cl 2.89 Å, Cl–Al 2.50 Å", "log10_prefactor": 12.7}, {"step": "MoCl5* → MoCl5(g)", "rev-vdW-DF2": [7.03, 7.03, -55.7, -42.9, -33.9], "r²SCAN+rVV10": [7.63, 7.63, -62.2, -48.2, -38.4], "optB88-vdW": [6.9, 6.9, -54.4, -41.8, -32.9], "RPBE": [4.84, 4.84, -32.4, -23.6, -17.5], "log10_prefactor": 18.9}], "Al(CH3)3*": [{"step": "Al(CH3)3* → Al(CH3)2* + CH3*", "values": "as above"}, {"step": "Al(CH3)3* → Al(CH3)3(g)", "rev-vdW-DF2": [2.46, 2.46, -7.7, -3.2, -0.1], "r²SCAN+rVV10": [2.84, 2.84, -11.7, -6.5, -2.9], "optB88-vdW": [2.37, 2.37, -6.7, -2.4, 0.6], "RPBE": [1.29, 1.29, 4.8, 7.1, 8.7], "log10_prefactor": 18.4}], "CH3*": [{"step": "CH3* → CH2* + H*", "values": "as above"}, {"step": "CH3* → CH3(g)", "rev-vdW-DF2": [2.82, 2.82, -12.9, -7.9, -4.4], "r²SCAN+rVV10": [2.82, 2.82, -13.0, -8.0, -4.4], "optB88-vdW": [2.76, 2.76, -12.3, -7.4, -3.9], "RPBE": [2.34, 2.34, -7.9, -3.7, -0.8], "log10_prefactor": 16.9}]}, "the_precursor_alone": {"about": "One dose and purge of the precursor on the clean face at 400 °C, in rev-vdW-DF2's simulation.", "gases_given_off_less_taken_up_per_nm2": {"MoCl5(g)": -400, "MoCl4(g)": 400, "Cl2(g)": 200, "Cl(g)": 0.008}, "left_on_each_nm2": {"Cl*": 11}, "doubt": "For its gases to leave at 400 °C, the model's crowding has to weaken their binding: MoCl4's by at least 3.4 eV and Cl2's by at least 4.3 eV. On a real face they may stay, or react in another way.", "one_of_its_routes": "MoCl5(g) → MoCl4(g) + 1/2 Cl2(g)", "steps": [{"step": "MoCl5(g) → MoCl5*", "values": "as above"}, {"step": "MoCl5* → MoCl4* + Cl*", "values": "as above"}, {"step": "MoCl4* → MoCl4(g)", "rev-vdW-DF2": [5.97, 5.97, -44.8, -33.9, -26.3], "r²SCAN+rVV10": [6.21, 6.21, -47.5, -36.1, -28.2], "optB88-vdW": [5.9, 5.9, -44.1, -33.3, -25.8], "RPBE": [3.86, 3.86, -22.4, -15.4, -10.5], "log10_prefactor": 18.5}, {"step": "2 Cl* → Cl2(g)", "times": "1/2", "note": "No minimum was found for Cl2*, whose pieces stand for it.", "rev-vdW-DF2": [6.57, 6.57, -53.7, -41.7, -33.2], "r²SCAN+rVV10": [7.18, 7.18, -60.2, -47.0, -37.8], "optB88-vdW": [6.62, 6.62, -54.3, -42.1, -33.6], "RPBE": [5.96, 5.96, -47.2, -36.3, -28.6], "log10_prefactor": 16.1}]}, "by_thermodynamics": {"about": "Each reactant's most favourable overall reaction by itself or with the film, whatever its rate, among the calculated solids and this network's gases, by rev-vdW-DF2's free energy at 300 °C.", "MoCl5": {"reaction": "3/2 Mo(s) + MoCl5(g) → 5/2 MoCl2(s)", "electronic energy, and free energy at 200, 300 and 400 °C with each gas at 1 bar, in eV": {"rev-vdW-DF2": [-3.11, -1.89, -1.65, -1.41], "r²SCAN+rVV10": [-3.41, -2.19, -1.95, -1.71], "optB88-vdW": [-3.35, -2.12, -1.88, -1.64], "RPBE": [-1.74, -0.52, -0.28, -0.04]}, "agreement": "The functionals agree on the sign at 300 °C, where they differ by up to 1.67 eV, or 116% of its mean size."}, "Al(CH3)3": {"reaction": "9 Mo(s) + Al(CH3)3(g) → Mo3Al(s) + 3 Mo2C(s) + 9/2 H2(g)", "electronic energy, and free energy at 200, 300 and 400 °C with each gas at 1 bar, in eV": {"rev-vdW-DF2": [-1.52, -3.78, -4.08, -4.39], "r²SCAN+rVV10": [-1.05, -3.31, -3.6, -3.91], "optB88-vdW": [-1.21, -3.47, -3.77, -4.08], "RPBE": [-0.38, -2.64, -2.94, -3.25]}, "agreement": "The functionals agree on the sign at 300 °C, where they differ by up to 1.14 eV, or 32% of its mean size."}}, "decomposition_in_the_gas": {"method": "Single points in Gaussian bases in our DFT code, on PBE0-D3(BJ) structures, for the single steps that a search with the learned potential OrbMol-v2 found likeliest. Saddles have transition-state theory's rates, and bonds that break without one a ceiling, from rejoining at every collision. The rates are for 10 Pa of the vapour in 100 Pa of N2, and are forward ones alone, so less is lost where the products rejoin. Surfaces, chains and routes of several steps aren't counted, and can be far faster. Against 5 measured rates of silanes' and aluminium alkyls' eliminations at high pressure, the rates were off by a mean factor of 18.1 in ωB97M-V, 19.8 in PBE0-D3(BJ) and 86.0 in r²SCAN-D4. As free-energy barriers, in ωB97M-V, 8 differences between them of over 0.2 eV (0.68 on average) were 29% off, and 100% had the right sign. So ωB97M-V missed our pass mark (tenfold, with differences under 50% off and 85% right in sign). No transition metal's rate was checked, nor the slowing at low pressure. These rates aren't in the simulation.", "MoCl5": {"fastest_at_400_°C": "MoCl5 → MoCl4 + Cl", "log10 of a ceiling on the calculated channels' forward rate per second at 200, 300 and 400 °C": {"ωB97M-V": [-2.2, 0.4, 2.0], "PBE0-D3(BJ)": [-3.7, -0.8, 1.1], "r²SCAN-D4": [-5.9, -2.4, -0.1], "ωB97M(2)": [-4.0, -1.0, 0.9], "CCSD(T)": [-3.0, -0.3, 1.5]}}, "Al(CH3)3": {"fastest_at_400_°C": "Al(CH3)3 → Al(CH3)2 + CH3", "log10 of a ceiling on the calculated channels' forward rate per second at 200, 300 and 400 °C": {"ωB97M-V": [-21.6, -14.8, -9.9], "PBE0-D3(BJ)": [-18.9, -12.6, -8.1], "r²SCAN-D4": [-17.6, -11.4, -7.1], "ωB97M(2)": [-21.1, -14.3, -9.6], "CCSD(T)": [-20.3, -13.7, -9.0]}}}}, "simulated_growth": {"about": "Simulated every 25 °C. Growth is the metal's atoms a nm² in the last cycle, and counts from 0.15. It's unlimited, as in chemical vapour deposition, if it's over 30 or if a dose of the precursor by itself still deposits over a quarter as much after 200 to 1,900 s of it, on the shared steps, which lack any traps or routes that this cycle's add. That deposit may then still be changing, by tenfold or more. What one reactant deposits otherwise is named at about that share, and etching is a net loss of the metal. Such rates assume an endless supply of gas. Self-limited growth needn't be saturated, since the cycle may clear the residues that stop a reactant by itself. A window is where growth is self-limited, the metal's share of the deposit is within 9 at.% of the film's, the precursor doesn't go on depositing with its residues, and no foreign solid is named. One is named only if it's favoured at the end of every dose (in unlimited growth, of the precursor's), among the elements and the incomplete set of compounds, nearly all binary, that were calculated. The face also has to hold over one atom a nm² of each of its foreign elements, even if only in whole ligands, so a solid may be favoured within a window too. Of several, the one that gains most for each of its atoms is named, though another may be more stable. All four functionals put every checked deposition from a halide, a carbonyl or RuO4 too far uphill, by about half of its enthalpy's mean size, so a lack of growth, or etching, may be false even where they agree.", "doubt": "In the model all sites are alike, and each fragment and top has the best place that was found, so on this face every site can act as the step's edge, and the terraces have no paths of their own. Up to 400 °C the film is etched as MoCl4 in only some functionals (400 °C in RPBE), so that may be their error. Near or below the simulated amounts of C*, DFT's layers rebuild the face or react, so their saturation is unsure, and a real face may go on reacting.", "rev-vdW-DF2": {"outcomes": {"50 to 475 °C": "no growth of Mo, with solid C favoured", "500 to 650 °C": "no growth of Mo, with solid C favoured; the co-reactant by itself, from the clean face, goes on depositing its own metal"}, "°C": [100, 150, 200, 250, 300, 350, 400], "Mo in a cycle": [0, 0, 0, 0, 0, 0, 0], "Mo from the precursor alone": [0, 0, 0, 0, 0, 0, -0.026], "at_400_°C_where_the_cycles_give_no_growth": {"left_on_each_nm2": {"Al*": 11, "C2*": 9.0, "Al(CH3)*": 8.1}}}, "r²SCAN+rVV10": {"outcomes": {"50 to 450 °C": "no growth of Mo, with solid C favoured", "475 to 650 °C": "no growth of Mo, with solid C favoured; the co-reactant by itself, from the clean face, goes on depositing its own metal"}, "°C": [100, 150, 200, 250, 300, 350, 400], "Mo in a cycle": [0, 0, 0, 0, 0, 0, 0], "Mo from the precursor alone": [0, 0, 0, 0, 0, 0, 0], "at_400_°C_where_the_cycles_give_no_growth": {"left_on_each_nm2": {"Al*": 11, "C2*": 8.7, "Al(CH3)*": 8.1}}}, "optB88-vdW": {"outcomes": {"50 to 450 °C": "no growth of Mo, with solid C favoured", "475 to 650 °C": "no growth of Mo, with solid C favoured; the co-reactant by itself, from the clean face, goes on depositing its own metal"}, "°C": [100, 150, 200, 250, 300, 350, 400], "Mo in a cycle": [0, 0, 0, 0, 0, 0, 0], "Mo from the precursor alone": [0, 0, 0, 0, 0, 0, -0.068], "at_400_°C_where_the_cycles_give_no_growth": {"left_on_each_nm2": {"Al*": 11, "C2*": 8.9, "Al(CH3)*": 8.1}}}, "RPBE": {"outcomes": {"50 to 350 °C": "no growth of Mo, with solid C favoured", "375 °C": "no growth of Mo, with solid C favoured; the co-reactant by itself, from the clean face, goes on depositing its own metal", "400 to 550 °C": "etching, with solid C favoured; the co-reactant by itself, from the clean face, goes on depositing its own metal", "575 to 650 °C": "no growth of Mo, with solid C favoured; the co-reactant by itself, from the clean face, goes on depositing its own metal"}, "°C": [100, 150, 200, 250, 300, 350, 400], "Mo in a cycle": [0, 0, 0, 0, 0, -0.12, -0.17], "Mo from the precursor alone": [0, 0, 0, -0.089, -0.95, -32000, -31000], "atoms from Al(CH3)3 alone, in one dose after a long exposure of the clean face": [0, 0, 0, 0, 0.021, 0.092, 0.3], "still_changing_in_the_last_cycle": "325 to 650 °C", "at_375_°C_where_the_cycles_give_no_growth": {"left_on_each_nm2": {"Al*": 11, "C2*": 6.5, "Al(CH3)*": 6.3, "C*": 0.54}}}, "rev-vdW-DF2, if every adsorbate crowds every other": {"50 to 350 °C": "no growth of Mo, with solid MoCl2 favoured", "375 to 450 °C": "no growth of Mo", "475 °C": "no growth of Mo, with solid C favoured", "500 to 650 °C": "etching, with solid C favoured"}, "rev-vdW-DF2, if a metal atom can join or leave the film with one halogen, as at a kink": {"50 to 475 °C": "no growth of Mo, with solid C favoured", "500 to 650 °C": "no growth of Mo, with solid C favoured; the co-reactant by itself, from the clean face, goes on depositing its own metal"}}, "one_simulated_cycle": {"about": "Cycle 100 of rev-vdW-DF2's simulation at 400 °C, on each nm². Only the largest amounts are given.", "doses": [{"dose": "MoCl5", "gases_given_off_less_taken_up": {"MoCl4(g)": 64, "MoCl5(g)": -64, "AlCl3(g)": 9.3, "Cl2(g)": 6.9, "Al(CH3)Cl2(g)": 6.3, "CH3(g)": 1.4, "Al(CH3)2Cl(g)": 0.21}, "left_after_its_purge": {"C2*": 9.0, "AlCl3*": 3.1}}, {"dose": "Al(CH3)3", "gases_given_off_less_taken_up": {"CH3(g)": 49, "Al(CH3)3(g)": -25, "Al(CH3)2Cl(g)": 8.5, "Al(CH3)Cl2(g)": 0.42, "H2(g)": 0.011, "C2H2(g)": 0.0065, "CH4(g)": 0.0063}, "left_after_its_purge": {"Al*": 11, "C2*": 9.0, "Al(CH3)*": 8.1}}]}, "simulated_window_up_to_400_°C": {"rev-vdW-DF2": "none", "r²SCAN+rVV10": "none", "optB88-vdW": "none", "RPBE": "none", "agreement": "No functional has one.", "rev-vdW-DF2, if every adsorbate crowds every other": "none", "rev-vdW-DF2, if a metal atom can join or leave the film with one halogen, as at a kink": "none"}}